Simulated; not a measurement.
{"formula": "MgAl2S4", "space_group": "Pnma", "property": "point defect", "of": {"defect": "Be on Al's site", "site": ["Al", "4c", 0.4149, 0.25, 0.91]}, "method": {"name": "r²SCAN supercell at one k-point, searched from several starting structures in PBEsol, corrected for its size, and set against HSE06's band edges", "program": "VASP 6.6.1, with our DFT code for the band edges and the permittivity, and pydefect 0.10.1 for the correction", "known_error": "Twenty-four acceptors' levels were 0.26 eV from measured ones on average, and mostly too deep, and localised holes were up to 0.8 eV too deep; formation energies were 0.5 eV off for Schottky and Frenkel pairs, nearly all in halides, and a like calculation of neutral oxygen vacancies was 0.8 eV off."}, "notes": ["The remaining notes are on the crystal's structure and ground state.", "The gap in r²SCAN is typically 20 to 30% too narrow, by our tests."], "caution": "Some of these results are doubtful; see the notes after them.", "structure": {"cell": {"a": 12.549, "b": 7.234, "c": 5.925}, "sites": [["Mg", "4c", 0.2347, 0.25, 0.4979], ["Al", "4a", 0, 0, 0], ["Al", "4c", 0.4149, 0.25, 0.91], ["S", "4c", 0.0739, 0.25, 0.7711], ["S", "4c", 0.4158, 0.25, 0.2868], ["S", "8d", 0.158, 0.5048, 0.2396]], "relaxed_in": "r²SCAN", "starting_structure": "a measured one from the Crystallography Open Database"}, "values": {"host_band_gap_eV": 4.06, "stable_charges": [1, 0, -1], "transition_levels": [{"charges": "+1/0", "above_valence_band_eV": null, "below_conduction_band_eV": null}, {"charges": "0/-1", "above_valence_band_eV": 0.9, "below_conduction_band_eV": 3.16, "kind": "hole localised at the defect"}], "formation_energy_with_fermi_level_at_valence_band_top_eV": {"+1": 0.7, "0": 1.36, "-1": 2.27}, "formation_energy_with_fermi_level_in_mid_gap_eV": 0.23, "growth_for_these_energies": {"favours_the_defect": "most", "chemical_potentials_from_elements_at_0_K_eV": {"Be": -2.44, "Al": -3.23}, "in_equilibrium_with": ["elemental S", "solid BeS from the Materials Project", "solid MgS from the Materials Project"]}, "unpaired_electrons": {"+1": 0, "0": 1, "-1": 0}, "capture_of_a_carrier": {"charge_before": 0, "captures": "electron", "zero_phonon_line_eV": 3.16, "relaxation_energy_eV": 0.77, "mean_phonon_energy_meV": 36, "huang_rhys_factor": 21.0, "classical_barrier_to_nonradiative_capture_eV": 1.87, "emission_peak_if_radiative_eV": 2.39, "emission_width_at_300_K_eV": 0.5}}, "ground_state": {"method": "r²SCAN", "program": "our DFT code", "energy_above_hull_meV_per_atom": 0, "magnetic_order": "none"}, "notes_on_the_results": {"notes": ["Charges from +3 to −1 were calculated, in a supercell of 112 atoms whose images lie 13.9 Å apart. There, at one mean-value k-point, away from Γ, VASP relaxed 17 defect structures with PBEsol, and then, with r²SCAN, the best at each charge that the defect held. A relaxation stops, often at its first step in the second functional, once it is predicted to gain under 4 meV more in the first or 8 meV in the second, and that gain is counted. One that runs out of steps may have up to 50 meV left. The size correction (after Kumagai and Oba) uses a static permittivity of 9.3 to 10.1 by axis. Of two sites it is on the one that is lowest at a charge of −1, by 0.87 eV in PBEsol. Its other charges were started only there, and on another site its levels may differ.", "Aligned by the mean electrostatic potential, HSE06's valence-band top lies 0.44 eV below r²SCAN's, and its conduction-band bottom 0.08 eV above r²SCAN's, whose gap is 3.53 eV with the supercell's settings. Unless it is said below, a deep level stays put while those edges move, so its depth changes by that edge's shift.", "The level (+1/0) isn't settled, since if the localised hole comes out too deep, it comes out too near the valence band. The crossing (+1/−1) doesn't depend on that, and lies 0.78 eV above the valence-band top. At the level (0/−1) the hole is localised on a single S (one with 1 Al, 1 Be and 2 Mg neighbours). Its energy is taken from the orbital that it empties, in the distorted cell with that orbital filled, since r²SCAN would spread it out, and moves with the valence-band top from r²SCAN to HSE06.", "At a charge of −1, it has 4 S at 2.12 Å, where Al had 4 S at 2.23 to 2.27 Å. At a charge of +1, it has 4 S at 2.07 to 2.21 Å, where Al had 4 S at 2.23 to 2.27 Å, and lies 0.3 Å off the site, and 2 S atoms have moved 0.7 to 0.8 Å off their sites, and two S have formed a bond of 2.11 Å. At a charge of 0 the defect has the localised hole. 65% of its orbital is on one S, with 18% in all on two more S nearby. The first S's bond to Be, of 2.11 Å, lengthens by 0.02 Å, its bond to Al, of 2.38 Å, lengthens by 0.08 Å, and its 2 bonds to Mg, of 2.53 to 2.58 Å, lengthen by between 0.09 and 0.52 Å. The S moves 0.29 Å relative to those neighbours.", "At a charge of 0 the defect can capture an electron from the conduction-band bottom, which frees 3.16 eV. The atoms then move, by 2.7 amu^½ Å in mass-weighted distance, and give 0.77 eV to phonons, so the emission peaks at 2.39 eV. Of that relaxation, 0.16 eV is the correction for the cell's size, mostly for the ions' polarisation beyond it. The motion and its forces are only those within the cell. By the forces that set off that motion, the phonons' mean energy is 36 meV, and so the Huang–Rhys factor is 21. That makes the band 0.39 eV wide at half its height in the cold, and 0.50 eV at 300 K. The two states' parabolas cross 1.9 eV up, which is the classical barrier to capture without light. Any error in HSE06's gap passes into these energies. Stiff modes rule the phonons' mean energy, so the Huang–Rhys factor is a lower bound. In our tests in GaN, this method's emission peaks were 0.15 to 0.9 eV too low.", "By this method a hole also traps itself in the perfect crystal, by 0.26 eV, so no more than the rest of its depth binds it to the defect.", "These numbers aren't settled, and are only for information. Counted from the valence-band top, the runs put the level (+1/0) at 0.66 eV.", "With the Fermi level less than 1.80 eV below the conduction-band bottom its energy is below zero, so it would form until it had pushed the Fermi level back.", "The charge 0 is stable by only 0.12 eV, which is within this method's error, so it may not be stable at all. This Be has no valence electron left to give once the defect's charge is −1, so at +1 the further holes are on the host's atoms. Only the nearest neighbours are listed, so longer bonds may be left out. HSE06 often makes so wide a gap too narrow, by a few tenths of an eV or, in the widest, by over 2 eV, so levels may lie further from one edge or both than is given, and one just inside the true gap may be missed. The edges' error also passes into the formation energies of charged states, and of those with a shallow or localised carrier.", "The remaining notes are on the crystal's structure and ground state.", "Only estimates put some other structures of this formula higher, so one may still be lower. They rest on stored DFT results in ABINIT's r²SCAN, shifted by a fit to the scale of our DFT code's r²SCAN. Only the shift depends on structures that a learned potential relaxed."]}, "run_times": {"this_property": ["Our DFT code, r²SCAN single point (28 atoms, 16 k-points): 13 s on 4 vCPUs (AMD EPYC).", "Our DFT code, HSE06 single point with band energies (28 atoms, 18 k-points, bands at 4 k-points): 3.2 min on 16 vCPUs (AMD EPYC).", "Our DFT code, r²SCAN single point with band energies (28 atoms, 40 k-points, bands at 4 k-points): 18 s on 4 vCPUs (AMD EPYC).", "Our DFT code, r²SCAN DFPT Γ-point phonons, permittivity and Born charges with their ground state (28 atoms, 16 k-points, further k-points of its own for the field's response): 67 s on 16 vCPUs (AMD EPYC).", "pydefect, finite-size charge corrections, 25 runs: 2 to 4 s each on 4 vCPUs, summing to 62 s.", "Its runs, timed or not, include those on the perfect crystal, and any on an element, but not those behind its hull of competing phases."]}}